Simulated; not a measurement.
{"formula": "Li(N2H4)(BH4)", "space_group": "Cc", "property": "relaxed structure and formation energy", "method": {"name": "r²SCAN+rVV10", "program": "dft", "known_error": "On molecular and organic crystals with hydrogen in our tests, none with a Hubbard U, it put 14 formation energies 0.1 eV per atom below their measured enthalpies, and made volumes 5% too small, on average. Its competing phases and elements may have used any of our builds. Put on one zero, their energies agreed within 0.13 meV per atom in nine of ten, but about one magnetic run in fifty ended in another state."}, "notes": ["The hull is built from a list of measured and predicted phases of these elements, in the same method. Most of those were relaxed by a learned potential and then loosely by DFT, which in a few left the potential's cell as it was.", "The formation energy leaves out zero-point energy, which matters with so much hydrogen, and in our tests those of compounds rich in N–H bonds lay 0.06 to 0.19 eV per atom below their measured enthalpies.", "A label such as Li1 counts that element's sites, in the structure's order.", "The formation energy is relative to bcc Li, α-rhombohedral B, N₂ molecules and H₂ molecules.", "Our list of phases has no other structure of this formula, so none was compared.", "The gap in r²SCAN+rVV10 is typically 20 to 30% too narrow, by our tests."], "caution": "Some of these results are doubtful; see the notes after them.", "values": {"formation_energy_eV_per_atom": -0.28, "energy_above_hull_meV_per_atom": 166, "cohesive_energy_eV_per_atom": 3.3, "band_gap_eV": 6.42, "gap_is_direct": false, "least_direct_gap_eV": 6.46, "density_g_per_cm3": 0.96, "volume_Å3_per_atom": 7.73, "magnetic_order": "none", "dimensions_of_bonding": 1, "is_polar": true, "nearest_neighbours_Å": {"N–H": 1.02, "B–H": 1.21, "Li–H": 1.96}, "neighbours": {"Li1 and Li2": "4 H at 1.96 to 2.11 Å and 2 N at 2.04 to 2.07 Å (N–Li–N 107 to 110°)", "B1 and B2": "4 H at 1.21 to 1.23 Å", "N1, N2, N3 and N4": "2 H at 1.02 Å (104 to 107° apart), 1 N at 1.45 Å and 1 Li at 2.04 to 2.07 Å", "H1, H5, H9, H11 and H12": "1 N at 1.02 Å", "H2, H7, H8 and H14": "1 B at 1.22 to 1.23 Å and 1 Li at 1.96 to 2.07 Å", "H3 and H6": "1 N at 1.02 Å, facing 1 N at 2.95 to 2.96 Å (N–H···N 122 to 123°, beyond van der Waals contact)", "H4 and H13": "1 B at 1.23 Å and 2 Li at 2.04 to 2.11 Å", "H10 and H16": "1 B at 1.21 to 1.22 Å", "H15": "1 N at 1.02 Å, facing 1 N at 3.00 Å (N–H···N 130°, beyond van der Waals contact)"}, "shortest_distances_of_other_pairs_Å": {"Li–Li": 3.36}, "lowest_mixture_of_other_formulas": [{"formula": "Li(NH3)BH4", "space_group": "Pnma", "share_of_atoms": 0.556, "formation_energy_eV_per_atom": -0.394, "structure_is_from": "the Materials Project"}, {"formula": "NH3", "space_group": "P2_13", "share_of_atoms": 0.333, "formation_energy_eV_per_atom": -0.365, "structure_is_from": "the Materials Project"}, {"formula": "BN", "space_group": "P6_3/mmc", "share_of_atoms": 0.056, "formation_energy_eV_per_atom": -1.409, "structure_is_from": "the Materials Project"}, {"formula": "LiH", "space_group": "Fm-3m", "share_of_atoms": 0.056, "formation_energy_eV_per_atom": -0.48, "structure_is_from": "the Materials Project"}], "energy_above_that_mixture_meV_per_atom": 166}, "measured": ["Measured at 298 K: a = 12.165 Å, b = 6.729 Å, c = 10.372 Å and β = 104.75° (He et al., Energy & Environmental Science, 2011; COD 1515283). The relaxed volume is 9.7% smaller. In the measured cell, the relaxed fractional coordinates put the farthest atom 0.77 Å from its measured place. One Li atom's nearest B in the measured crystal lies at 2.33 Å, and in the relaxed one those two lie 2.44 Å apart. Either the calculation or the measurement may be at fault, since published coordinates are often much less sure than the cell.", "Measured: volume 8.55 Å³/atom (298 K, diffraction)."], "structure": {"cell": {"a": 11.78, "b": 6.549, "c": 9.898, "beta": 103.78}, "sites": [["Li", "4a", 0, 0.1143, 0], ["Li", "4a", 0.2526, 0.3429, 0.969], ["B", "4a", 0.0538, 0.3127, 0.8157], ["B", "4a", 0.3084, 0.3093, 0.5237], ["N", "4a", 0.1289, 0.1752, 0.1734], ["N", "4a", 0.2434, 0.176, 0.1436], ["N", "4a", 0.3874, 0.2364, 0.8869], ["N", "4a", 0.5002, 0.3013, 0.9694], ["H", "4a", 0.006, 0.2517, 0.5677], ["H", "4a", -0.0112, 0.164, 0.8014], ["H", "4a", 0.0652, 0.2732, 0.4373], ["H", "4a", 0.0697, 0.3811, 0.9339], ["H", "4a", 0.1134, 0.3209, 0.2005], ["H", "4a", 0.1299, 0.0861, 0.2583], ["H", "4a", 0.1463, 0.2599, 0.7907], ["H", "4a", 0.2587, 0.373, 0.4083], ["H", "4a", 0.2597, 0.0293, 0.1189], ["H", "4a", 0.2371, 0.2524, 0.5861], ["H", "4a", 0.3056, 0.2128, 0.231], ["H", "4a", 0.3763, 0.3039, 0.7919], ["H", "4a", 0.3657, 0.4474, 0.5914], ["H", "4a", 0.374, 0.1706, 0.5101], ["H", "4a", 0.3902, 0.0832, 0.8691], ["H", "4a", 0.5079, 0.0555, 0.2335]], "relaxed_in": "r²SCAN+rVV10", "before_relaxation": {"source": "a measured one from the Crystallography Open Database", "space_group": "Cc", "cell": {"a": 12.165, "b": 6.729, "c": 10.372, "beta": 104.75}, "sites": [["Li", "4a", 0, 0.105, 0], ["Li", "4a", 0.231, 0.386, 0.997], ["B", "4a", 0.055, 0.291, 0.837], ["B", "4a", 0.306, 0.297, 0.544], ["N", "4a", 0.128, 0.169, 0.1892], ["N", "4a", 0.239, 0.197, 0.164], ["N", "4a", 0.384, 0.211, 0.9343], ["N", "4a", 0.496, 0.287, 0.9977], ["H", "4a", 0.02, 0.269, 0.5931], ["H", "4a", 0.029, 0.114, 0.824], ["H", "4a", 0.052, 0.269, 0.448], ["H", "4a", 0.061, 0.343, 0.952], ["H", "4a", 0.096, 0.307, 0.205], ["H", "4a", 0.136, 0.077, 0.2705], ["H", "4a", 0.147, 0.316, 0.812], ["H", "4a", 0.22, 0.366, 0.471], ["H", "4a", 0.27, 0.059, 0.149], ["H", "4a", 0.281, 0.174, 0.619], ["H", "4a", 0.292, 0.255, 0.2489], ["H", "4a", 0.36, 0.267, 0.8388], ["H", "4a", 0.361, 0.431, 0.611], ["H", "4a", 0.364, 0.218, 0.477], ["H", "4a", 0.386, 0.058, 0.936], ["H", "4a", 0.482, 0.111, 0.26]]}}, "notes_on_the_results": {"notes": ["DFT reaches this structure both by itself and after a learned potential has taken the relaxation's first steps. No distortion of lower symmetry was looked for, except any that an order of spins or orbitals brings, so the crystal may be unstable against one.", "The crystal's relaxation moved far from the starting structure.", "Its volume ends 10% smaller than in the measured structure from which it began. The calculation leaves out thermal and zero-point expansion.", "The strongest bonds, judged by their lengths, form chains, and the shortest contact between those is H–H at 1.88 Å. Between atoms other than H it is B–N at 3.42 Å.", "No moments survive from a start with parallel spins.", "The band gap is indirect, from the zone-boundary point k = (0.5, 0.5, −0.5) to a point near k = (0.45, 0, −0.12). The least direct gap lies at the zone-boundary point k = (0.5, 0.5, 0). Here k is in the reciprocal axes of the conventional cell."]}, "run_times": {"relaxation_and_ground_state": ["The learned potential PET-MAD, first guess at the structure, which DFT may not use (48 atoms): 41 s on 4 vCPUs (AMD EPYC).", "r²SCAN+rVV10 single point, 2 runs (48 atoms, 30 k-points, spin-polarised): 10 to 13 s each on 16 vCPUs (AMD EPYC).", "r²SCAN+rVV10 relaxation, 3 runs (48 atoms): from 18 s (18 k-points, 10 steps) to 23 s (30 k-points, 10 steps) on 16 vCPUs (AMD EPYC), summing to 62 s.", "r²SCAN+rVV10 single point with band energies, 3 runs (48 atoms, 30 k-points): from 11 s (bands at 27 k-points) to 20 s (bands at 69 k-points) on 16 vCPUs (AMD EPYC), summing to 49 s.", "Together these used 38 vCPU-minutes."]}}